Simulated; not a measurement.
{"formula": "YPdSb", "space_group": "F-43m", "property": "point defect", "of": {"defect": "Sn on Sb's site"}, "method": {"name": "r²SCAN supercell at one k-point, searched from several starting structures in PBEsol, corrected for its size, and set against HSE06's band edges", "program": "VASP 6.6.1, with our DFT code for the band edges and the permittivity, and pydefect 0.10.1 for the correction", "known_error": "Twenty-four acceptors' levels were 0.26 eV from measured ones on average, and mostly too deep; formation energies were 0.5 eV off for Schottky and Frenkel pairs, nearly all in halides, and a like calculation of neutral oxygen vacancies was 0.8 eV off."}, "notes": ["Charges from +1 to −1 were calculated, in a supercell of 48 atoms whose images lie 11.4 Å apart. There, at one mean-value k-point, away from Γ, VASP relaxed eight defect structures with PBEsol, and then, with r²SCAN, the best at each charge that the defect held. A relaxation stops, often at its first step in the second functional, once it is predicted to gain under 4 meV more in the first or 8 meV in the second, and that gain is counted. One that runs out of steps may have up to 50 meV left. The size correction (after Kumagai and Oba) uses a static permittivity of 18.0.", "This method can miss carriers that trap themselves on low-spin Co in its oxides, so it may miss one on Pd here, and a shallow level may in truth be deep.", "Only the nearest neighbours are listed, so longer bonds may be left out."], "caution": "Some of these results are doubtful; see the notes after them.", "values": {"host_band_gap_eV": 0.43, "stable_charges": [0, -1], "transition_levels": [{"charges": "0/-1", "above_valence_band_eV": 0.01, "below_conduction_band_eV": 0.42, "kind": "shallow acceptor"}], "formation_energy_with_fermi_level_at_valence_band_top_eV": {"0": -0.11, "-1": -0.1}, "formation_energy_with_fermi_level_in_mid_gap_eV": -0.31, "growth_for_these_energies": {"favours_the_defect": "most", "chemical_potentials_from_elements_at_0_K_eV": {"Sn": -0.07, "Sb": -0.84}, "in_equilibrium_with": ["solid YPdSn from the Materials Project"]}}, "structure": {"cell": {"a": 6.575}, "sites": [["Y", "4a", 0, 0, 0], ["Pd", "4c", 0.25, 0.25, 0.25], ["Sb", "4b", 0.5, 0.5, 0.5]], "relaxed_in": "r²SCAN", "starting_structure": "a calculated one from the Materials Project"}, "ground_state": {"method": "r²SCAN", "program": "our DFT code", "energy_above_hull_meV_per_atom": 0, "magnetic_order": "none"}, "notes_on_the_results": {"notes": ["Its formation energy is below zero at every Fermi level, so either the crystal takes up this defect in bulk, or a competing phase that would limit it isn't listed.", "Aligned by the mean electrostatic potential, HSE06's valence-band top lies 0.12 eV below r²SCAN's, and its conduction-band bottom 0.01 eV above r²SCAN's, whose gap is 0.30 eV with the supercell's settings. These values leave out spin–orbit coupling, which narrows the ground state's gap by 0.08 eV. Unless it is said below, a deep level stays put while those edges move, so its depth changes by that edge's shift.", "The level (0/−1) is shallow: no deeper state of its hole was found by a search that began in PBEsol, and a hydrogen-like model with a calculated band mass of 0.33 free-electron masses binds it by roughly 0.014 eV.", "At a charge of −1, it has 4 Pd at 2.86 Å and 6 Y at 3.26 Å, where Sb had 4 Pd at 2.85 Å and 6 Y at 3.29 Å.", "The remaining notes are on the crystal's structure and ground state.", "Without spin–orbit coupling, a narrow gap in r²SCAN of a compound of Sb, Te, Hg or Tl can be too wide as well as too narrow."]}, "run_times": {"this_property": ["Our DFT code, r²SCAN single point (3 atoms, 5×5×5 k-mesh): 2 s on 4 vCPUs (AMD EPYC 9R45).", "Our DFT code, HSE06 single point with band energies (3 atoms, 6×6×6 k-mesh, bands at 1 k-point): 12 s on 16 vCPUs (AMD EPYC).", "Our DFT code, r²SCAN single point with band energies (3 atoms, 7×7×7 k-mesh, bands at 4 k-points): 3 s on 4 vCPUs (AMD EPYC).", "Our DFT code, r²SCAN DFPT Γ-point phonons, permittivity and Born charges with their ground state (3 atoms, 7×7×7 k-mesh, further k-points of its own for the field's response): 26 s on 4 vCPUs (AMD EPYC).", "pydefect, finite-size charge corrections, 7 runs: 2 s each on 4 vCPUs (Intel Xeon), summing to 14 s.", "Its runs, timed or not, include those on the perfect crystal, and any on an element, but not those behind its hull of competing phases."]}}